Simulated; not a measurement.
{"subject": "Diffusion of In along the coincidence interface of Cu(111) with N-terminated wurtzite AlN(000-1)", "series": ["Solutes and the host's own atoms diffusing along the coincidence interface of Cu(111) with N-terminated wurtzite AlN(000-1), in which the moving element changes", "Diffusion of In along interfaces of Cu (fcc), in which the liner or cap changes"], "method": "Plane-wave PAW r²SCAN, at a cutoff of 510 eV, with no spin–orbit coupling, zero-point energy, tunnelling or entropy. The periodic cell has 160 sites and one defect, 9.1 Å from its images. Its size is fixed, as are the atoms at its second interface, 14.5 Å away through the Cu and 10.2 Å on the other side. The perfect crystal's cell has 108 sites, and meshes that are about as dense. A learned potential proposed the defect's forms and the hops between them, some of several atoms at once, from 4.5 Å into the Cu, where heights are negative, to 1.0 Å beyond the interface. The guest wasn't tried on the sites of the AlN or inside that, where it may lie lower. An optimiser of ours then relaxed on r²SCAN's forces the forms that might be lowest, and the forms and saddles of the lowest routes, aiming at 0.03 eV/Å, on 6 k-points and with a Gaussian smearing of 0.25 eV. Those runs had no spin. Hops in which atoms pass from site to site in a ring round the cell were left out. Each relaxed hop was traced from end to end, in steps that move no atom by more than about 1 Å, so a short one may have no points but its ends and its top. No frequencies were calculated. Each energy is a single point on 34 k-points, with a search for lower electronic states, extrapolated from a smearing of 0.15 eV. There the program solves a few k-points and interpolates to the rest, and the search's trials take a coarser mesh. The other methods are such single points on r²SCAN's deciding structures, on 34 k-points, scaled to their own volume of Cu: PBEsol (480 eV, lengths × 0.9964) and RPBE (480 eV, lengths × 1.0269). Lengths, charges and moments are r²SCAN's. A route is a chain of hops that carries In on without end, at least partly along the named direction, and its migration barrier is its highest point over that defect's lowest form. A guest and its vacancy or extra atom travel together, within about half the cell's width, so routes on which they part are left out. Each activation energy counts from the lowest state in its own cell, so where the interface binds the mover it can have a higher one than the crystal and still carry more. An activation energy adds the cost of forming that defect from the lowest state of In in the same cell, with the host's atoms taken from or given to the perfect crystal.", "known_errors": "In random cases without a gap, a second search, twice as hard and on another potential, changed the easiest direction's value by 0.03 eV on average (2% of the mean value), and by over 0.1 eV in 4 of 32, and the other direction's by 0.02 eV on average (1% of the mean value), and by over 0.1 eV in 3 of 32. In tests, mostly of metals' grain boundaries, a new search in a cell of about twice the area changed the easiest direction's value by 0.15 eV on average (8% of the mean value), and by over 0.1 eV in 7 of 12, and the other direction's by 0.13 eV on average (6% of the mean value), and by over 0.1 eV in 3 of 11. One ordered boundary or interface at 0 K isn't a real one, which is more disordered and has many routes.", "lab_check": "This sort missed its lab check, of activation energies along wires' interfaces. Differences between liners or caps were off by 0.39 eV, or 128% of their measured size. Real liners and caps are often amorphous, and ours are crystals.", "clean_interface": {"method": "r²SCAN", "surface_cells_of_wire_and_partner": [13, 9], "angle_between_their_shortest_lattice_vectors_deg": 13.9, "wire_strain_percent": 0, "partner_principal_strains_percent": [-2.2, -2.2], "wire_thickness_A": 14.5, "partner_thickness_A": 10.3, "wire_atoms_in_a_full_layer": 13, "wire_atoms_added_at_the_interface": -3, "wires_outer_layers": [{"atoms": 10, "spacing_from_the_partners_first_layer_A": 1.85}], "pairs_across_the_interface": {"Cu-Al": {"shortest_A": 2.76, "within_3.04_A": {"pairs_per_nm2": 25.0, "mean_A": 2.9}}, "Cu-N": {"shortest_A": 1.92, "within_2.44_A": {"pairs_per_nm2": 16.7, "mean_A": 2.06}}}, "work_of_parting_one_layer_within_the_wire_J_m2": 3.4, "found_by": "learned potentials' searches over translations and the number of the wire's atoms, with the lowest forms relaxed in r²SCAN. The orientation and termination were chosen, and the interface was kept sharp."}, "doubts": ["Some of these results are doubtful; see the notes after them."], "in_the_perfect_crystal": [{"defect": "In on a site", "searched": {"PET-MAD": {"starts": 5, "forms": 1}, "r²SCAN": {"forms": 1}}, "forms": [{"form": "A", "In": {"neighbours_A": {"Cu": [2.61, 2.61, 2.61, 2.61, 2.62, 2.62, 2.62, 2.62, 2.62, 2.62, 2.62, 2.62]}, "next_atom_beyond_those_A": 3.58, "Voronoi_volume_A3": 12.7, "from_the_nearest_Cu_site_A": 0.0, "Bader_charge_e": 0.41}, "over_the_lowest_form_eV": {"r²SCAN": 0.0}}], "lowest_form_over_the_lowest_state_of_In_here_eV": {"r²SCAN": 0.0, "PBEsol": 0.0, "RPBE": 0.0}}, {"defect": "In in place of Cu, with one Cu vacancy", "searched": {"PET-MAD": {"starts": 20, "forms": 5, "paths": 9}, "r²SCAN": {"forms": 2, "paths": 2, "further_tops_looked_at": 1}}, "forms": [{"form": "A", "In": {"neighbours_A": {"Cu": [2.56, 2.56, 2.56, 2.56, 2.61, 2.61, 2.69, 2.69, 2.69, 2.69, 2.76]}, "next_atom_beyond_those_A": 3.38, "Voronoi_volume_A3": 14.1, "from_the_nearest_Cu_site_A": 0.22, "Bader_charge_e": 0.43}, "emptiest_Cu_site_before_it_was_emptied": {"neighbours_A": {"Cu": [2.53, 2.53, 2.53, 2.53, 2.53, 2.53, 2.53, 2.53, 2.53, 2.53, 2.53, 2.53]}, "next_atom_beyond_those_A": 3.58, "Voronoi_volume_A3": 11.4}, "nearest_atom_to_that_site_now_A": 2.31, "In_to_that_A": 2.31, "over_the_lowest_form_eV": {"r²SCAN": 0.0}}, {"form": "B", "In": {"neighbours_A": {"Cu": [2.61, 2.61, 2.61, 2.61, 2.61, 2.62, 2.62, 2.62, 2.62, 2.62, 2.62, 2.62]}, "next_atom_beyond_those_A": 3.56, "Voronoi_volume_A3": 12.7, "from_the_nearest_Cu_site_A": 0.02, "Bader_charge_e": 0.42}, "emptiest_Cu_site_before_it_was_emptied": {"neighbours_A": {"Cu": [2.53, 2.53, 2.53, 2.53, 2.53, 2.53, 2.53, 2.53, 2.53, 2.53, 2.53, 2.53]}, "next_atom_beyond_those_A": 3.58, "Voronoi_volume_A3": 11.4}, "nearest_atom_to_that_site_now_A": 2.43, "In_to_that_A": 4.36, "over_the_lowest_form_eV": {"r²SCAN": 0.29}}], "lowest_form_over_the_lowest_state_of_In_here_eV": {"r²SCAN": 0.86, "PBEsol": 0.96, "RPBE": 0.76}, "main_hops": [{"hop": 1, "between_forms": ["A", "A"], "atoms_that_move_A": [["In", 2.09]], "In_at_the_top": {"neighbours_A": {"Cu": [2.46, 2.46, 2.46, 2.46, 2.79, 2.79, 2.79, 2.79]}, "next_atom_beyond_those_A": 3.32, "Voronoi_volume_A3": 15.6, "Bader_charge_e": 0.5}, "top_over_its_two_ends_eV": {"r²SCAN": [0.43, 0.43]}, "top_over_the_lowest_form_eV": {"r²SCAN": 0.43}}, {"hop": 2, "between_forms": ["A", "B"], "atoms_that_move_A": [["Cu", 2.42]], "Cu_at_the_top": {"neighbours_A": {"Cu": [2.34, 2.34, 2.34, 2.35]}, "next_atom_beyond_those_A": 2.74, "Voronoi_volume_A3": 14.5, "Bader_charge_e": 0.07}, "top_over_its_two_ends_eV": {"r²SCAN": [0.83, 0.54]}, "top_over_the_lowest_form_eV": {"r²SCAN": 0.83}}], "lowest_route_in_any_direction": {"hops_in_a_repeat": 7, "repeat_A": 2.53, "highest_hop": 2, "migration_barrier_eV": {"r²SCAN": 0.83, "PBEsol": 0.84, "RPBE": 0.71}}}, {"defect": "In as an interstitial, or on a site beside an interstitial Cu atom", "not_calculated": "The learned potential put this defect's forms, and any routes that it found, over 1 eV above another's."}], "at_the_interface": [{"defect": "In on a site", "searched": {"PET-MAD": {"starts": 25, "forms": 9}, "r²SCAN": {"forms": 3}}, "forms": [{"form": "A", "In": {"height_A": -1.0, "neighbours_A": {"N": [2.07], "Cu": [2.48, 2.57, 2.6]}, "next_atom_beyond_those_A": 2.89, "Voronoi_volume_A3": 15.8, "from_the_nearest_Cu_site_A": 0.13, "Bader_charge_e": 0.82}, "over_the_lowest_form_eV": {"r²SCAN": 0.0}}], "lowest_form_over_the_lowest_state_of_In_here_eV": {"r²SCAN": 0.0, "PBEsol": 0.04, "RPBE": 0.14}}, {"defect": "In in place of Cu, with one Cu vacancy", "searched": {"PET-MAD": {"starts": 192, "forms": 136, "paths": 295}, "r²SCAN": {"forms": 32, "paths": 23, "further_tops_looked_at": 20}}, "forms": [{"form": "A", "In": {"height_A": -0.97, "neighbours_A": {"N": [2.08], "Cu": [2.49, 2.6, 2.7, 2.81, 2.83]}, "next_atom_beyond_those_A": 2.98, "Voronoi_volume_A3": 16.8, "from_the_nearest_Cu_site_A": 0.28, "Bader_charge_e": 0.87}, "emptiest_Cu_site_before_it_was_emptied": {"height_A": -0.8, "neighbours_A": {"N": [2.41, 2.41, 2.41], "Cu": [2.44, 2.44, 2.44, 2.55, 2.55, 2.55], "Al": [2.88, 2.88, 2.88]}, "next_atom_beyond_those_A": 3.63, "Voronoi_volume_A3": 13.0}, "nearest_atom_to_that_site_now_A": 2.17, "In_to_that_A": 2.17, "over_the_lowest_form_eV": {"r²SCAN": 0.0}}, {"form": "B", "In": {"height_A": -0.9, "neighbours_A": {"N": [2.11, 2.74], "Cu": [2.47, 2.66, 2.74, 2.81], "Al": [2.83]}, "next_atom_beyond_those_A": 2.93, "Voronoi_volume_A3": 16.6, "from_the_nearest_Cu_site_A": 0.79, "Bader_charge_e": 0.93}, "emptiest_Cu_site_before_it_was_emptied": {"height_A": -0.92, "neighbours_A": {"N": [1.98]}, "next_atom_beyond_those_A": 2.42, "Voronoi_volume_A3": 12.8}, "nearest_atom_to_that_site_now_A": 1.66, "In_to_that_A": 1.66, "over_the_lowest_form_eV": {"r²SCAN": 0.07}}, {"form": "C", "In": {"height_A": -0.77, "neighbours_A": {"N": [2.23, 2.24]}, "next_atom_beyond_those_A": 2.49, "Voronoi_volume_A3": 16.0, "from_the_nearest_Cu_site_A": 1.25, "Bader_charge_e": 1.0}, "emptiest_Cu_site_before_it_was_emptied": {"height_A": -0.96, "neighbours_A": {"N": [1.92]}, "next_atom_beyond_those_A": 2.39, "Voronoi_volume_A3": 14.1}, "nearest_atom_to_that_site_now_A": 1.44, "In_to_that_A": 1.44, "over_the_lowest_form_eV": {"r²SCAN": 0.54}}], "lowest_form_over_the_lowest_state_of_In_here_eV": {"RPBE": 0.0}, "main_hops": [{"hop": 1, "between_forms": ["one that isn't listed", "one that isn't listed"], "atoms_that_move_A": [["Cu", 2.89], ["Cu", 2.22], ["In", 1.64], ["Cu", 0.87]], "In_at_the_top": {"height_A": -1.01, "neighbours_A": {"N": [2.08], "Cu": [2.47, 2.62, 2.63, 2.77, 2.79]}, "next_atom_beyond_those_A": 2.98, "Voronoi_volume_A3": 16.2, "Bader_charge_e": 0.85}, "top_over_the_lowest_form_eV": {"r²SCAN": 1.38}}, {"hop": 2, "between_forms": ["C", "C"], "atoms_that_move_A": [["Cu", 3.37], ["In", 1.46]], "In_at_the_top": {"height_A": -1.01, "neighbours_A": {"N": [2.06]}, "next_atom_beyond_those_A": 2.49, "Voronoi_volume_A3": 16.3, "Bader_charge_e": 0.84}, "top_over_its_two_ends_eV": {"r²SCAN": [0.86, 0.86]}, "top_over_the_lowest_form_eV": {"r²SCAN": 1.39}}], "lowest_route_along_[-101]": {"hops_in_a_repeat": 11, "repeat_A": {"[-101]": 8.85, "[1-21]": 2.19}, "highest_hop": 2, "migration_barrier_eV": {"r²SCAN": 1.39, "PBEsol": 1.34, "RPBE": 1.48}}, "lowest_route_along_[1-21]": {"hops_in_a_repeat": 11, "repeat_A": {"[-101]": 8.85, "[1-21]": 2.19}, "highest_hop": 2, "migration_barrier_eV": {"r²SCAN": 1.39, "PBEsol": 1.34, "RPBE": 1.48}}}, {"defect": "In as an interstitial, or on a site beside an interstitial Cu atom", "searched": {"PET-MAD": {"starts": 204, "forms": 91, "paths": 1308}, "r²SCAN": {"forms": 22, "paths": 21, "further_tops_looked_at": 71}}, "forms": [{"form": "A", "In": {"height_A": -1.04, "neighbours_A": {"N": [2.07]}, "next_atom_beyond_those_A": 2.5, "Voronoi_volume_A3": 16.7, "from_the_nearest_Cu_site_A": 0.16, "Bader_charge_e": 0.82}, "Cu_atom_farthest_off_a_site": {"height_A": -0.92, "neighbours_A": {"Cu": [2.35, 2.42, 2.48, 2.5, 2.52, 2.53, 2.55, 2.67], "N": [2.36, 2.37], "Al": [2.68]}, "next_atom_beyond_those_A": 3.05, "Voronoi_volume_A3": 11.8, "from_the_nearest_Cu_site_A": 1.61}, "In_to_that_A": 3.93, "host_atoms_well_off_their_sites": 3, "over_the_lowest_form_eV": {"r²SCAN": 0.0}}, {"form": "B", "In": {"height_A": -1.0, "neighbours_A": {"N": [2.11], "Cu": [2.47, 2.59, 2.62, 2.66, 2.67, 2.83]}, "next_atom_beyond_those_A": 2.91, "Voronoi_volume_A3": 14.5, "from_the_nearest_Cu_site_A": 0.29, "Bader_charge_e": 0.78}, "Cu_atom_farthest_off_a_site": {"height_A": -0.93, "neighbours_A": {"N": [2.22, 2.55], "Cu": [2.33, 2.39, 2.49, 2.5, 2.51, 2.53, 2.54, 2.64], "Al": [2.7]}, "next_atom_beyond_those_A": 3.06, "Voronoi_volume_A3": 11.7, "from_the_nearest_Cu_site_A": 1.4}, "In_to_that_A": 4.5, "host_atoms_well_off_their_sites": 3, "over_the_lowest_form_eV": {"r²SCAN": 0.4}}, {"form": "C", "In": {"height_A": -0.82, "neighbours_A": {"N": [2.46, 2.47, 2.47], "Cu": [2.52, 2.53, 2.53, 2.64, 2.65, 2.65, 2.88, 2.89, 2.89], "Al": [2.98, 2.98, 2.99]}, "next_atom_beyond_those_A": 3.63, "Voronoi_volume_A3": 12.7, "from_the_nearest_Cu_site_A": 1.57, "Bader_charge_e": 0.91}, "host_atoms_well_off_their_sites": 6, "over_the_lowest_form_eV": {"r²SCAN": 0.91}}], "lowest_form_over_the_lowest_state_of_In_here_eV": {"PBEsol": 0.0}, "main_hops": [{"hop": 1, "between_forms": ["one that isn't listed", "one that isn't listed"], "atoms_that_move_A": [["Cu", 2.71], ["Cu", 1.82], ["Cu", 1.05]], "Cu_at_the_top": {"height_A": -0.98, "neighbours_A": {"N": [2.16, 2.76], "Cu": [2.33, 2.34, 2.48, 2.66, 2.77, 2.8], "In": [2.5], "Al": [2.65]}, "next_atom_beyond_those_A": 3.15, "Voronoi_volume_A3": 13.4, "Bader_charge_e": 0.17}, "top_over_the_lowest_form_eV": {"r²SCAN": 1.13}}, {"hop": 2, "between_forms": ["C", "B"], "atoms_that_move_A": [["In", 1.85], ["Cu", 1.72], ["Cu", 1.38], ["Cu", 1.22], ["Cu", 1.14], ["Cu", 1.11], ["Cu", 1.09], ["Cu", 0.93], ["Cu", 0.9]], "In_at_the_top": {"height_A": -0.91, "neighbours_A": {"N": [2.19, 2.83, 2.87], "Cu": [2.54, 2.55, 2.55, 2.56, 2.69, 2.76, 2.9], "Al": [2.94]}, "next_atom_beyond_those_A": 2.98, "Voronoi_volume_A3": 13.7, "Bader_charge_e": 0.86}, "top_over_its_two_ends_eV": {"r²SCAN": [0.25, 0.76]}, "top_over_the_lowest_form_eV": {"r²SCAN": 1.16}}], "lowest_route_along_[-101]": {"hops_in_a_repeat": 23, "repeat_A": {"[-101]": 6.32, "[1-21]": 6.57}, "highest_hop": 2, "migration_barrier_eV": {"r²SCAN": 1.16, "PBEsol": 1.18, "RPBE": 1.05}}, "lowest_route_along_[1-21]": {"hops_in_a_repeat": 23, "repeat_A": {"[-101]": 6.32, "[1-21]": 6.57}, "highest_hop": 2, "migration_barrier_eV": {"r²SCAN": 1.16, "PBEsol": 1.18, "RPBE": 1.05}}}], "result": {"in the perfect crystal": {"carried_in_r²SCAN_by": "In in place of Cu, with one Cu vacancy", "activation_energy_eV": {"r²SCAN": 1.69, "PBEsol": 1.8, "RPBE": 1.47}}, "along [-101]": {"carried_in_r²SCAN_by": "In as an interstitial, or on a site beside an interstitial Cu atom", "activation_energy_eV": {"r²SCAN": 1.25, "PBEsol": 1.18, "RPBE": 1.42}}, "along [1-21]": {"carried_in_r²SCAN_by": "In as an interstitial, or on a site beside an interstitial Cu atom", "activation_energy_eV": {"r²SCAN": 1.25, "PBEsol": 1.18, "RPBE": 1.42}}, "segregation_energy_eV_negative_if_bound": {"r²SCAN": -0.99, "PBEsol": -1.02, "RPBE": -1.06}, "easiest_direction_less_the_perfect_crystal_eV": {"r²SCAN": -0.44, "PBEsol": -0.61, "RPBE": -0.05}, "with_the_segregation_energy_counted": {"about": "That difference plus the segregation energy is the change in the activation energy of the flux of In, while it's dilute and in equilibrium with the perfect crystal. A strongly bound one soon fills its sites, and then gains less.", "easiest_direction_less_the_perfect_crystal_eV": {"r²SCAN": -1.44, "PBEsol": -1.63, "RPBE": -1.11}, "agreement": "The methods agree on the sign. In r²SCAN, PBEsol and RPBE that flux has a lower activation energy along the interface. They span 0.52 eV, or 32% of the largest."}, "log10_rates": {"about": "The common logarithm of (kT/h) exp(−E/kT), per second, with that activation energy as E. The prefactor is assumed, and entropies and correlation are left out, so it may be off by a few powers of ten.", "at_100_C": {"easiest direction": {"r²SCAN": -4.0, "PBEsol": -3.0, "RPBE": -6.3, "spread": 3.3}, "perfect crystal": {"r²SCAN": -9.9, "PBEsol": -11.4, "RPBE": -7.0, "spread": 4.4}}, "at_400_C": {"easiest direction": {"r²SCAN": 3.8, "PBEsol": 4.3, "RPBE": 2.5, "spread": 1.8}, "perfect crystal": {"r²SCAN": 0.5, "PBEsol": -0.3, "RPBE": 2.1, "spread": 2.4}}}}, "structures": {"of": "In as an interstitial, or on a site beside an interstitial Cu atom, at the interface, relaxed in r²SCAN", "cell_A": [[8.849, 2.1896, 0.0], [-6.3207, 6.5687, 0.0], [0.0, 0.0, 24.7168]], "interface_at_z_A": 12.36, "symbols": "N N N N N N N N N Al Al Al Al Al Al Al Al Al Cu Cu Cu Cu Cu Cu Cu Cu Cu Cu Cu Cu Cu N N N N N N N N N Al Al Al Al Al Al Al Al Al N N N N N N N N N Al Al Al Al Al Al Al Al Al N N N N N N N N N Al Al Al Al Al Al Al Al Al Cu Cu Cu Cu Cu Cu Cu Cu Cu Cu Cu Cu Cu Cu Cu Cu Cu Cu Cu Cu Cu Cu Cu Cu Cu Cu Cu Cu Cu Cu Cu Cu Cu Cu Cu Cu Cu Cu Cu Cu Cu Cu Cu Cu Cu Cu Cu Cu Cu Cu Cu Cu Cu Cu Cu Cu Cu Cu Cu Cu Cu Cu Cu Cu Cu Cu Cu Cu Cu Cu Cu Cu Cu Cu Cu In", "lowest_form_A": [[-2.94, 5.58, 20.79], [-0.85, 3.39, 20.79], [-0.0, 6.32, 20.79], [1.27, 1.2, 20.8], [2.1, 4.13, 20.8], [2.95, 7.04, 20.79], [4.22, 1.95, 20.8], [5.05, 4.87, 20.79], [7.16, 2.67, 20.79], [-3.35, 7.28, 21.42], [-1.26, 5.09, 21.43], [-0.41, 8.02, 21.44], [0.83, 2.9, 21.42], [1.68, 5.84, 21.44], [2.53, 8.74, 21.44], [3.79, 3.66, 21.42], [-4.21, 4.38, 21.43], [6.73, 4.37, 21.43], [5.06, 5.32, 23.73], [-5.07, 5.36, 23.77], [-0.0, 0.98, 23.82], [-1.25, 3.17, 23.73], [-2.55, 5.35, 23.73], [2.51, 0.97, 23.88], [1.28, 3.16, 23.88], [0.02, 5.35, 23.77], [-1.28, 7.52, 23.82], [3.79, 3.14, 23.88], [2.55, 5.34, 23.82], [1.26, 7.53, 23.75], [6.32, 3.14, 23.77], [-3.32, 7.3, 13.29], [-1.19, 5.12, 13.3], [-0.37, 8.04, 13.24], [0.9, 2.94, 13.36], [1.76, 5.87, 13.26], [8.89, 2.22, 13.31], [3.84, 3.66, 13.32], [-4.15, 4.4, 13.38], [6.78, 4.39, 13.24], [-2.86, 5.63, 13.9], [-0.79, 3.42, 13.89], [0.06, 6.33, 13.88], [1.32, 1.23, 13.89], [2.15, 4.16, 13.89], [2.99, 7.09, 13.89], [4.25, 1.96, 13.88], [5.1, 4.86, 13.88], [7.22, 2.7, 13.88], [-2.9, 5.61, 15.8], [-0.82, 3.41, 15.79], [0.04, 6.34, 15.78], [1.3, 1.22, 15.8], [2.14, 4.15, 15.8], [2.98, 7.07, 15.79], [4.25, 1.95, 15.78], [5.09, 4.87, 15.78], [7.19, 2.69, 15.78], [-3.34, 7.3, 16.4], [-1.22, 5.12, 16.39], [-0.39, 8.04, 16.39], [0.88, 2.93, 16.38], [1.72, 5.85, 16.4], [2.56, 8.77, 16.39], [3.82, 3.66, 16.39], [4.67, 6.58, 16.38], [6.77, 4.39, 16.39], [-3.35, 7.3, 18.3], [-1.24, 5.11, 18.28], [-0.4, 8.03, 18.29], [0.86, 2.92, 18.29], [1.71, 5.84, 18.29], [2.54, 8.76, 18.29], [3.81, 3.65, 18.29], [4.66, 6.57, 18.28], [6.76, 4.38, 18.29], [-2.93, 5.59, 18.89], [-0.83, 3.4, 18.89], [0.02, 6.32, 18.89], [1.28, 1.21, 18.89], [2.12, 4.14, 18.89], [2.97, 7.06, 18.89], [4.23, 1.95, 18.9], [5.07, 4.87, 18.89], [7.18, 2.68, 18.89], [6.29, 4.59, 1.11], [-3.84, 4.58, 1.11], [-5.11, 6.77, 1.17], [-0.05, 2.41, 1.16], [-1.3, 4.6, 1.11], [-2.57, 6.77, 1.16], [2.49, 2.4, 1.2], [1.23, 4.61, 1.18], [-0.03, 6.78, 1.15], [5.03, 2.39, 1.18], [3.76, 4.59, 1.16], [2.48, 6.78, 1.15], [7.54, 2.39, 1.15], [-1.35, 1.65, 3.19], [-2.6, 3.84, 3.17], [-3.87, 6.02, 3.19], [1.18, 1.65, 3.21], [-0.08, 3.84, 3.2], [-1.33, 6.02, 3.19], [3.72, 1.64, 3.22], [2.45, 3.84, 3.22], [1.19, 6.03, 3.21], [6.25, 1.65, 3.21], [4.98, 3.84, 3.2], [3.72, 6.03, 3.19], [2.45, 8.22, 3.2], [-2.64, 5.28, 5.24], [2.41, 0.89, 5.26], [1.15, 3.09, 5.26], [-0.11, 5.28, 5.26], [-1.38, 7.46, 5.26], [3.68, 3.08, 5.26], [2.42, 5.28, 5.26], [1.15, 7.47, 5.26], [6.2, 3.09, 5.26], [4.95, 5.28, 5.24], [-5.17, 5.28, 5.24], [-0.13, 0.9, 5.26], [-1.38, 3.09, 5.25], [-1.41, 4.55, 7.3], [-2.68, 6.73, 7.3], [2.37, 2.33, 7.32], [1.12, 4.52, 7.32], [-0.15, 6.72, 7.31], [4.91, 2.34, 7.32], [3.65, 4.5, 7.29], [2.36, 6.71, 7.29], [7.43, 2.33, 7.31], [6.18, 4.52, 7.3], [-3.95, 4.52, 7.28], [-5.23, 6.72, 7.29], [-0.15, 2.34, 7.32], [-0.2, 3.76, 9.4], [-1.49, 6.01, 9.37], [3.64, 1.65, 9.39], [2.32, 3.76, 9.4], [0.99, 5.94, 9.39], [6.15, 1.59, 9.39], [4.92, 3.81, 9.39], [3.53, 5.9, 9.28], [2.35, 8.09, 9.37], [-1.39, 1.53, 9.39], [-2.66, 3.78, 9.3], [-3.98, 6.02, 9.29], [1.1, 1.56, 9.4], [0.99, 2.98, 11.42], [-0.58, 5.12, 11.42], [-1.42, 7.48, 11.44], [3.64, 3.27, 11.41], [2.17, 5.28, 11.39], [1.01, 7.36, 11.45], [-1.62, 2.89, 11.38], [-0.04, 0.6, 11.42], [6.14, 2.99, 11.44], [2.49, 0.81, 11.39], [-4.08, 4.48, 11.31]], "top_of_the_easiest_route_A": [[-2.94, 5.58, 20.79], [-0.85, 3.39, 20.79], [-0.0, 6.32, 20.79], [1.27, 1.2, 20.8], [2.1, 4.13, 20.8], [2.95, 7.04, 20.79], [4.22, 1.95, 20.8], [5.05, 4.87, 20.79], [7.16, 2.67, 20.79], [-3.35, 7.28, 21.42], [-1.26, 5.09, 21.43], [-0.41, 8.02, 21.44], [0.83, 2.9, 21.42], [1.68, 5.84, 21.44], [2.53, 8.74, 21.44], [3.79, 3.66, 21.42], [-4.21, 4.38, 21.43], [6.73, 4.37, 21.43], [5.06, 5.32, 23.73], [-5.07, 5.36, 23.77], [-0.0, 0.98, 23.82], [-1.25, 3.17, 23.73], [-2.55, 5.35, 23.73], [2.51, 0.97, 23.88], [1.28, 3.16, 23.88], [0.02, 5.35, 23.77], [-1.28, 7.52, 23.82], [3.79, 3.14, 23.88], [2.55, 5.34, 23.82], [1.26, 7.53, 23.75], [6.32, 3.14, 23.77], [-3.39, 7.24, 13.33], [-1.3, 5.04, 13.36], [-0.46, 7.98, 13.31], [0.8, 2.84, 13.33], [1.64, 5.76, 13.27], [8.84, 2.1, 13.16], [3.69, 3.57, 13.36], [-4.26, 4.29, 13.26], [6.7, 4.32, 13.31], [-3.0, 5.51, 13.89], [-0.89, 3.34, 13.9], [-0.05, 6.28, 13.86], [1.22, 1.14, 13.88], [2.02, 4.09, 13.96], [2.91, 6.99, 13.84], [4.2, 1.87, 13.95], [5.01, 4.78, 13.86], [7.15, 2.62, 13.81], [-2.99, 5.54, 15.79], [-0.87, 3.35, 15.8], [-0.03, 6.28, 15.78], [1.24, 1.16, 15.78], [2.06, 4.09, 15.83], [2.92, 7.0, 15.75], [4.19, 1.9, 15.83], [5.01, 4.81, 15.77], [7.15, 2.62, 15.75], [-3.4, 7.24, 16.4], [-1.29, 5.06, 16.38], [-0.43, 7.99, 16.38], [0.8, 2.86, 16.41], [1.65, 5.8, 16.4], [2.5, 8.7, 16.38], [3.76, 3.6, 16.41], [4.6, 6.51, 16.38], [6.71, 4.32, 16.37], [-3.39, 7.27, 18.3], [-1.28, 5.08, 18.28], [-0.43, 8.0, 18.28], [0.82, 2.88, 18.3], [1.67, 5.81, 18.29], [2.51, 8.72, 18.28], [3.77, 3.62, 18.3], [4.62, 6.54, 18.28], [6.72, 4.34, 18.28], [-2.96, 5.56, 18.89], [-0.86, 3.37, 18.88], [-0.02, 6.3, 18.89], [1.25, 1.18, 18.9], [2.09, 4.11, 18.9], [2.94, 7.03, 18.9], [4.2, 1.92, 18.89], [5.04, 4.84, 18.89], [7.15, 2.65, 18.89], [6.36, 4.64, 1.11], [-3.77, 4.64, 1.11], [-5.04, 6.82, 1.17], [0.02, 2.46, 1.16], [-1.24, 4.65, 1.11], [-2.5, 6.82, 1.16], [2.56, 2.46, 1.2], [1.29, 4.66, 1.17], [0.04, 6.84, 1.15], [5.1, 2.45, 1.17], [3.83, 4.65, 1.16], [2.55, 6.84, 1.15], [7.61, 2.45, 1.15], [-1.22, 1.76, 3.2], [-2.48, 3.94, 3.18], [-3.74, 6.13, 3.19], [1.31, 1.75, 3.21], [0.04, 3.94, 3.2], [-1.21, 6.13, 3.19], [3.85, 1.75, 3.21], [2.58, 3.95, 3.21], [1.31, 6.14, 3.2], [6.37, 1.76, 3.21], [5.11, 3.95, 3.19], [3.85, 6.14, 3.19], [2.57, 8.32, 3.2], [-2.45, 5.44, 5.24], [2.61, 1.06, 5.25], [1.34, 3.24, 5.26], [0.07, 5.43, 5.26], [-1.19, 7.63, 5.26], [3.87, 3.25, 5.25], [2.6, 5.44, 5.24], [1.33, 7.63, 5.25], [6.39, 3.26, 5.25], [5.13, 5.44, 5.25], [-4.98, 5.44, 5.23], [0.08, 1.06, 5.25], [-1.2, 3.24, 5.28], [-1.18, 4.74, 7.34], [-2.43, 6.92, 7.31], [2.64, 2.55, 7.32], [1.34, 4.74, 7.29], [0.08, 6.92, 7.3], [5.15, 2.56, 7.3], [3.89, 4.73, 7.3], [2.63, 6.92, 7.26], [7.69, 2.56, 7.26], [6.41, 4.72, 7.35], [-3.69, 4.72, 7.28], [-4.94, 6.94, 7.28], [0.1, 2.56, 7.33], [0.09, 4.07, 9.4], [-1.12, 6.25, 9.5], [4.0, 1.79, 9.33], [2.59, 4.13, 9.33], [1.38, 6.29, 9.32], [6.51, 1.9, 9.29], [5.13, 4.02, 9.49], [3.9, 6.24, 9.3], [2.66, 8.42, 9.26], [-1.09, 1.84, 9.41], [-2.42, 3.98, 9.41], [-3.68, 6.17, 9.35], [1.41, 1.82, 9.38], [0.28, 2.74, 11.43], [-1.32, 4.78, 11.44], [-0.72, 8.14, 11.4], [3.42, 5.3, 11.48], [1.06, 5.23, 11.42], [1.68, 7.66, 11.37], [-3.77, 4.68, 11.37], [1.07, 0.31, 11.37], [6.54, 4.57, 11.41], [3.56, 0.3, 11.45], [2.97, 2.78, 11.45]]}, "notes_on_the_results": {"doubts": ["For In as an interstitial, or on a site beside an interstitial Cu atom, at the interface: in this narrow cell it can travel through its periodic image, by a closed row of displaced atoms or by leaving a part of itself behind, which is no lone defect's route. Such forms, and the hops whose proposed paths do so, were set aside. ", "For In as an interstitial, or on a site beside an interstitial Cu atom, at the interface: its highest hop along [-101] moves 9 atoms at once, by 11.3 Å in all, in a cell only 9.1 Å wide, so its barrier may depend on that width.", "For In as an interstitial, or on a site beside an interstitial Cu atom, at the interface: its highest hop along [1-21] moves 9 atoms at once, by 11.3 Å in all, in a cell only 9.1 Å wide, so its barrier may depend on that width."]}, "run_times": ["search for forms and paths on the learned potential PET-MAD, 42 runs (107 to 161 atoms): 2 to 5,518 s each on 8 vCPUs (AMD EPYC, AMD EPYC 9755, Intel Xeon).", "search for forms and paths on the learned potential PET-MAD, 4 runs (159 to 161 atoms): 36 to 6,569 s each on 16 vCPUs (AMD EPYC, AMD EPYC 9755, Intel Xeon).", "force constants on the learned potential PET-MAD, from which DFT's optimiser starts, 37 runs (159 to 161 atoms): 46 to 349 s each on 8 vCPUs (AMD EPYC, AMD EPYC 9755, Intel Xeon).", "r²SCAN relaxations of forms, paths and saddles in the DFT code, 56 runs (159 to 161 atoms): 10 to 237 s each on one H100.", "r²SCAN single point, with a search for lower electronic states, in the DFT code, 17 runs (107 to 161 atoms): 36 to 77 s each on one H100.", "PBEsol stresses of the perfect crystal, for its lattice, in the DFT code (1 atoms): 4 s on 16 vCPUs (AMD EPYC).", "PBEsol single point, with a search for lower electronic states, in the DFT code, 11 runs (107 to 161 atoms): 22 to 36 s each on one H100.", "RPBE stresses of the perfect crystal, for its lattice, in the DFT code (1 atoms): 5 s on 16 vCPUs (AMD EPYC).", "RPBE single point, with a search for lower electronic states, in the DFT code, 11 runs (107 to 161 atoms): 24 to 51 s each on one H100.", "r²SCAN single point, with a search for lower electronic states, in the DFT code (160 atoms): 44 s on one H200.", "PBEsol single point, with a search for lower electronic states, in the DFT code (160 atoms): 29 s on one H200.", "RPBE single point, with a search for lower electronic states, in the DFT code (160 atoms): 29 s on one H200.", "r²SCAN relaxations of forms, paths and saddles in the DFT code, 5 runs (107 to 108 atoms): 177 to 550 s each on 8 vCPUs (AMD EPYC, AMD EPYC 9755, Intel Xeon)."]}